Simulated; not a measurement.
{"formula": "Rb2HgNbBr6", "space_group": "R-3m", "property": "electric field gradients and quadrupole couplings", "method": {"name": "r²SCAN+rVV10", "program": "dft", "known_error": "These runs use the DFT code's usual PAW data, as the ground state did."}, "notes": ["The gradients are for atoms at rest. Vzz is the tensor's principal value of largest size. A coupling is the size of eQVzz/h, for the isotope's tabulated quadrupole moment Q (Stone, IAEA, INDC(NDS)-0833, 2021). A site's number counts its element's sites in the structure's order.", "Spin–orbit coupling is left out, which can move the gradients at and beside Hg. In our tests it moved some heavy elements' by next to nothing, and Bi's in Bi₂Se₃ by over half.", "We haven't compared a gradient at Hg with measurement, so the known error doesn't cover it.", "The remaining notes are on the crystal's structure and ground state.", "Without a U, the gap in r²SCAN+rVV10 of a compound with moments on an open d shell can be several times too narrow.", "r²SCAN+rVV10 can choose the wrong magnetic order, or give one to a crystal that really has none."], "caution": "The crystal's structure or ground state is in some doubt; see the notes after the results.", "structure": {"cell": {"a": 7.367, "c": 53.195}, "sites": [["Rb", "6c", 0, 0, 0.1416], ["Rb", "6c", 0, 0, 0.3087], ["Hg", "6c", 0, 0, 0.4162], ["Nb", "3a", 0, 0, 0], ["Nb", "3b", 0, 0, 0.5], ["Br", "18h", 0.1639, 0.8361, 0.0284], ["Br", "18h", 0.1641, 0.8359, 0.4716]], "relaxed_in": "r²SCAN+rVV10", "starting_structure": "a calculated one from the Alexandria database"}, "values": {"sites": {"Rb1": {"Vzz_1e21_V_per_m2": 1.7, "asymmetry": 0.57, "isotope": "87Rb", "quadrupole_coupling_size_MHz": 5.5, "highest_NQR_line_MHz": 2.9}, "Rb2": {"Vzz_1e21_V_per_m2": 1.67, "asymmetry": 0.56, "isotope": "87Rb", "quadrupole_coupling_size_MHz": 5.41, "highest_NQR_line_MHz": 2.84}, "Hg": {"Vzz_1e21_V_per_m2": -4.29, "asymmetry": 0.14, "Vzz_axis": "along c", "isotope": "201Hg", "quadrupole_coupling_size_MHz": 40.1, "highest_NQR_line_MHz": 20.1}, "Nb1": {"Vzz_1e21_V_per_m2": 13.3, "asymmetry": 0.05, "isotope": "93Nb", "quadrupole_coupling_size_MHz": 103, "highest_NQR_line_MHz": 17.1}, "Nb2": {"Vzz_1e21_V_per_m2": 12.6, "asymmetry": 0.01, "isotope": "93Nb", "quadrupole_coupling_size_MHz": 97.7, "highest_NQR_line_MHz": 16.3}, "Br1": {"Vzz_1e21_V_per_m2": 17.3, "asymmetry": 0.32, "isotope": "79Br", "quadrupole_coupling_size_MHz": 129, "highest_NQR_line_MHz": 65.6}, "Br2": {"Vzz_1e21_V_per_m2": 16.4, "asymmetry": 0.41, "isotope": "79Br", "quadrupole_coupling_size_MHz": 122, "highest_NQR_line_MHz": 62.8}}}, "ground_state": {"method": "r²SCAN+rVV10", "program": "dft", "energy_above_hull_meV_per_atom": 113, "magnetic_order": "ferromagnetic", "kind_of_order_is_decided_in_this_method": false}, "notes_on_the_results": {"notes": ["The gradients are those of the magnetic state, whose order, uneven filling of the orbitals or slight distortion can give a site a gradient or an asymmetry that the structure's symmetry forbids. Where it makes a site's atoms differ, the largest is given. Vzz runs from +16.3 to +17.3 at Br1 and from +15.3 to +16.4 at Br2. An NQR line leaves out the hyperfine field of that order, which would split it.", "The remaining notes are on the crystal's structure and ground state.", "The crystal's strongest bonds, judged by their lengths, formed layers before its relaxation, and now form a three-dimensional network.", "The magnetic order is undecided, since the lowest states are too close to rank with confidence. The spins lie 7.3 Å or more apart and hardly couple, so they would be paramagnetic at all but the lowest temperatures.", "A distortion to a lower symmetry strains the crystal by up to 2.4% and shifts atoms by up to 0.10 Å, which is averaged out in the structure that is given."]}, "run_times": {"this_property": ["r²SCAN+rVV10 single point with electric field gradients (20 atoms, 50 k-points, spin-polarised): 56 s on 16 vCPUs (Intel Xeon)."]}}